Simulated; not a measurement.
{"formula": "InAl3As4", "space_group": "P-43m", "property": "a dopant's or impurity's charge states, levels and formation energy", "of": {"defect": "interstitial P"}, "series": ["Guests between the atoms in InAl3As4 (P-43m)", "P between the atoms in different crystals"], "results": {"r²SCAN": {"method": {"name": "r²SCAN supercell at one k-point, searched from several starting structures in PBEsol, with more supplied afterwards, corrected for its size, and set against HSE06's band edges, with the energies of the states that are stable or nearly so from a larger supercell of 96 atoms", "program": "VASP 6.6.1 for the supercells and the alignment of the band edges, and our DFT code for the host's permittivities, gap in HSE06 and competing phases, with our own scripts for the search, the relaxations and the size correction", "known_error": "As it's run here, against 10 measured levels of interstitials (all in Si or Ge), this method was 0.08 eV off on average, or 7% of the gap (18% at worst), where guessing mid-gap is 27% off. Any that it didn't find in the gap (2) count as at its edge. That passed our mark. The tests of the method as it's run here weren't blind: the calculation, and our rules for which values count, were refined after results on those cases had been seen, though nothing was fitted to them. Formation energies were checked only for 8 interstitial 3d metals in Si, and were 0.43 eV (16%) from measured ones on average, and mostly too low.", "formation_energies": "They are VASP's, all lowered by 0.01 eV, which is our DFT code's difference from it on single points at a charge of +1, each with its own elements. That is because VASP's PAW files here are lighter."}, "values": {"host_band_gap_in_HSE06_eV": 2.15, "stable_charges": [1, -1], "further_charges_may_be_stable": true, "transition_levels": [{"charges": "+1/-1", "above_valence_band_eV": 1.22, "below_conduction_band_eV": 0.93}], "formation_energy_with_fermi_level_at_valence_band_top_eV": {"+3": 2.29, "+2": 2.31, "+1": 2.06, "0": 3.31, "-1": 4.49}, "formation_energy_with_fermi_level_in_mid_gap_eV": 3.13, "growth_for_these_energies": {"favours_the_defect": "most", "chemical_potentials_from_elements_at_0_K_eV": {"P": -0.24}, "in_equilibrium_with": ["the phases into which the crystal would decompose, in its place", "elemental As", "solid AlAs from the Materials Project", "solid AlP from the Materials Project"]}, "capture_of_a_carrier": {"charge_before": -1, "captures": "hole", "zero_phonon_line_eV": 1.18, "relaxation_energy_eV": 0.2, "mean_phonon_energy_meV": 34, "huang_rhys_factor": 5.9, "emission_peak_if_radiative_eV": 0.98, "emission_width_at_300_K_eV": 0.25}}, "bader_charges": {"method": "Bader's partition of r²SCAN's density in our DFT code, on VASP's structures and spins, in units of e. They are usually much smaller than formal charges.", "by_the_cell's_charge": {"+1": {"guest": -0.88, "nearest_neighbours": [{"element": "Al", "count": 1, "mean_charge": 2.05, "in_the_perfect_crystal": 2.09}, {"element": "As", "count": 2, "mean_charge": -1.1, "in_the_perfect_crystal": -1.78}]}, "−1": {"guest": -1.42, "nearest_neighbours": [{"element": "In", "count": 1, "mean_charge": 0.93, "in_the_perfect_crystal": 0.83}, {"element": "Al", "count": 2, "mean_charge": 2.14, "in_the_perfect_crystal": 2.09}, {"element": "As", "count": 1, "mean_charge": -1.18, "in_the_perfect_crystal": -1.78}]}}}, "second_code": {"method": "Our DFT code repeated the stable states in r²SCAN as single points on VASP's structures and spins, with its own PAW files and its own energies of the elements. It then searched each for a lower electronic state, with the spin free and the atoms held. The structures, the band edges, any change in a larger supercell and any hydrogen-like estimate are taken from the first calculation, so those aren't checked.", "levels_above_valence_band": {"(+1/−1)": {"VASP_eV": 1.22, "dft_eV": 1.22, "difference_as_percent_of_the_gap": 0.2}}, "formation_energy_from_the_elements_in_mid_gap": {"VASP_eV": 2.9, "dft_eV": 2.89, "difference_as_percent": -0.4}, "search_by_charge": {"+1": "It found no state more than 0.05 eV lower.", "−1": "It found no state more than 0.05 eV lower."}}, "g0w0": {"method": "Our DFT code ran G₀W₀ from r²SCAN, without spin–orbit coupling, on the host's own cell, with a k-mesh of 3×3×3, and on the defect's closed shells, with the supercell's 48 sites and one k-point. A closed shell's quasiparticle gives the level with the atoms held, and our own code corrects that for the cell's size, taking its charge as a point. VASP's energy of the relaxation that follows is added where an electron leaves, and subtracted where one arrives. A level that takes several electrons at once is the mean of its steps. These levels weren't converged in the cell's size or checked against measurements, and a d or f level can depend strongly on the functional from which G₀W₀ starts.", "host's_gap_eV": 2.34, "levels": {"(+1/−1)": {"r²SCAN's_level_as_percent_of_HSE06's_gap": 57, "G₀W₀'s_level_above_its_valence_band_eV": 1.35, "as_percent_of_its_gap": 58, "steps": [{"from_charge": 1, "to_charge": 0, "G₀W₀'s_level_with_the_atoms_held_eV": 2.07, "r²SCAN's_relaxation_energy_eV": 0.75, "doubt": "Relaxed from its copy nearest the initial structure, the final state lies 0.09 eV higher in this supercell, so the relaxation energy is unsure by at least that difference.", "change_in_a_larger_supercell_eV": 0.11}, {"from_charge": -1, "to_charge": 0, "G₀W₀'s_level_with_the_atoms_held_eV": 1.03, "r²SCAN's_relaxation_energy_eV": 0.2, "change_in_a_larger_supercell_eV": 0.04}]}}}}, "HSE06": {"method": {"name": "HSE06 supercell at one k-point, with the atoms relaxed from where r²SCAN left them after a search in PBEsol, and from the structures that were supplied afterwards, and corrected for its size, with r²SCAN's changes of energy in a larger supercell of 96 atoms", "program": "Our DFT code, after the semilocal runs in VASP 6.6.1, with our own scripts for the search, the relaxations and the size correction", "known_error": "As it's run here, against 9 measured levels of interstitials (all in Si or Ge), this method was 0.13 eV off on average, or 12% of the gap (28% at worst), where guessing mid-gap is 26% off. Any that it didn't find in the gap (2) count as at its edge. That missed our pass mark, since it lacked over a fifth of the levels. It gave no value for 1 more. The tests of the method as it's run here weren't blind: the calculation, and our rules for which values count, were refined after results on those cases had been seen, though nothing was fitted to them."}, "values": {"host_band_gap_eV": 2.15, "stable_charges": [1, -1], "transition_levels": [{"charges": "+1/-1", "above_valence_band_eV": 1.24, "below_conduction_band_eV": 0.91}]}}, "DD-RSH-CAM": {"method": {"name": "DD-RSH-CAM supercell at one k-point, with the atoms relaxed from where r²SCAN left them after a search in PBEsol, and from the structures that were supplied afterwards, and corrected for its size, with r²SCAN's changes of energy in a larger supercell of 96 atoms", "program": "Our DFT code, after the semilocal runs in VASP 6.6.1, with our own scripts for the search, the relaxations and the size correction", "known_error": "As it's run here, against 9 measured levels of interstitials (all in Si or Ge), this method was 0.23 eV off on average, or 20% of the gap (54% at worst), and mostly too high, where guessing mid-gap is 26% off. Any that it didn't find in the gap (2) count as at its edge. That missed our pass mark, since it lacked over a fifth of the levels. It gave no value for 1 more. The tests of the method as it's run here weren't blind: the calculation, and our rules for which values count, were refined after results on those cases had been seen, though nothing was fitted to them."}, "values": {"host_band_gap_eV": 2.26, "stable_charges": [1, -1], "transition_levels": [{"charges": "+1/-1", "above_valence_band_eV": 1.3, "below_conduction_band_eV": 0.95}]}}}, "formation_energy_from_the_elements_in_mid_gap": {"about": "The guest comes from its element at 0 K, and any atom that it replaces returns to its own, so no compound limits their chemical potentials. The Fermi level is in the middle of HSE06's gap, and each method has its own lowest charge there. The elements have r²SCAN's structures and magnetic orders in each method, but for weak moments and moves worth under 0.05 eV, and any change that r²SCAN found in a larger supercell is added in each. Unless it's noted otherwise, the r²SCAN and rev-vdW-DF2 values are VASP's, shifted by our DFT code's difference from it on single points in r²SCAN. The HSE06 value comes from the same code and supercells as its levels, with no dispersion forces. The rev-vdW-DF2 value comes from single points in VASP on r²SCAN's structures and spins, at each charge within 0.5 eV of the lowest in r²SCAN. HSE06's and rev-vdW-DF2's formation energies haven't been checked against measurements.", "r²SCAN": {"program": "VASP, shifted towards our DFT code", "charge": 1, "energy_eV": 2.89}, "HSE06": {"program": "our DFT code", "charge": 1, "energy_eV": 2.82, "by_charge_with_fermi_level_at_valence_band_top_eV": {"+1": 1.74, "−1": 4.23}}, "rev-vdW-DF2": {"program": "VASP, shifted towards our DFT code", "charge": 1, "energy_eV": 2.76}, "agreement": {"on_the_sign": "they agree", "spread_eV": 0.13, "spread_as_percent_of_the_mean_size": 5}}, "explaining_quantities": {"about": "These are for the first supercell, and the charges that came out stable, except those whose energy is only an estimate. Each functional relaxes from the last one's structure, and stops once it's predicted to gain under 8 meV more (16 in r²SCAN, after its first step), so distances may be a few hundredths of an Å off its own minimum, or still the last one's. One k-point can split bonds that should be equal, by as much as 6% for a soft centre in a narrow gap, and so a splitting of that size doesn't show a real distortion. A guest's move off its site may be false too. Orbitals are Kohn–Sham ones at the supercell's one k-point, which misses the band edges, and count from that functional's own valence-band top with no correction for the cell's charge, so they aren't transition levels. The nearest atoms needn't all be bonded.", "host_band_edges_on_r²SCAN's_structure_with_the_mean_potentials_aligned": {"r²SCAN": {"valence_band_top_eV": 0.0, "conduction_band_bottom_eV": 1.87}, "HSE06": {"valence_band_top_eV": -0.21, "conduction_band_bottom_eV": 1.94}}, "host_static_permittivity_in_r²SCAN_principal_values": [11.2, 11.2, 11.2], "r²SCAN": {"moments_and_shares": "within VASP's atomic spheres", "by_charge": {"+1": {"nearest_atoms_Å": {"Al": [2.25, 3.08], "As": [2.32, 2.33]}, "largest_move_of_a_host_atom_Å": 0.92, "the_cell's_moment_μB": 0, "highest_filled_orbital": {"eV": -0.31, "percent_on_the_guest": 19}, "lowest_empty_orbital": {"eV": 1.85, "percent_on_the_guest": 0}}, "-1": {"nearest_atoms_Å": {"Al": [2.26, 2.41], "As": [2.36], "In": [2.63]}, "largest_move_of_a_host_atom_Å": 1.3, "the_cell's_moment_μB": 0, "highest_filled_orbital": {"eV": 0.7, "percent_on_the_guest": 21}, "lowest_empty_orbital": {"eV": 2.2, "percent_on_the_guest": 1}}}}, "HSE06": {"moments_and_shares": "Hirshfeld's and Voronoi's, in our DFT code", "by_charge": {"+1": {"nearest_atoms_Å": {"Al": [2.25, 3.08], "As": [2.32, 2.32]}, "largest_move_of_a_host_atom_Å": 0.94, "the_cell's_moment_μB": 0, "highest_filled_orbital": {"eV": -0.37, "percent_on_the_guest": 15}, "lowest_empty_orbital": {"eV": 2.15, "percent_on_the_guest": 2}}, "-1": {"nearest_atoms_Å": {"Al": [2.27, 2.41], "As": [2.35], "In": [2.63]}, "largest_move_of_a_host_atom_Å": 1.3, "the_cell's_moment_μB": 0, "highest_filled_orbital": {"eV": 0.68, "percent_on_the_guest": 20}, "lowest_empty_orbital": {"eV": 2.51, "percent_on_the_guest": 2}}}}, "DD-RSH-CAM": {"moments_and_shares": "Hirshfeld's and Voronoi's, in our DFT code", "by_charge": {"+1": {"nearest_atoms_Å": {"Al": [2.25, 3.08], "As": [2.32, 2.32]}, "largest_move_of_a_host_atom_Å": 0.94, "the_cell's_moment_μB": 0, "highest_filled_orbital": {"eV": -0.37, "percent_on_the_guest": 14}, "lowest_empty_orbital": {"eV": 2.24, "percent_on_the_guest": 2}}, "-1": {"nearest_atoms_Å": {"Al": [2.27, 2.41], "As": [2.35], "In": [2.63]}, "largest_move_of_a_host_atom_Å": 1.3, "the_cell's_moment_μB": 0, "highest_filled_orbital": {"eV": 0.67, "percent_on_the_guest": 20}, "lowest_empty_orbital": {"eV": 2.6, "percent_on_the_guest": 2}}}}}, "structure": {"host": {"relaxed_in": "r²SCAN", "relaxed_by": "our DFT code", "cell": {"a": 5.781}, "sites": [["In", "1a", 0, 0, 0], ["Al", "3c", 0, 0.5, 0.5], ["As", "4e", 0.2605, 0.2605, 0.2605]], "starting_structure": "an ordered model of a disordered alloy, made by putting other elements into a structure from the Materials Project or the Crystallography Open Database and relaxing it with the learned potential PET-OMat"}, "defect_in_r²SCAN": {"supercell_vectors_Å": [[-5.781, -5.781, 5.781], [-5.781, 5.781, 5.781], [-5.781, 0.0, -11.561]], "the_16_nearest_atoms_from_the_guest_by_charge_Å": {"+1": [["Al", -0.5, -2.14, 0.5], ["As", 0.88, 0.62, 2.06], ["As", -2.06, 0.63, -0.88], ["Al", -0.56, 1.84, -2.4], ["Al", 2.4, 1.85, 0.56], ["In", 2.19, -1.15, -2.22], ["As", 0.85, 3.16, -0.85], ["As", 1.01, -3.17, -1.01], ["As", 3.78, 0.27, -0.74], ["As", 0.71, 0.27, -3.81], ["Al", -0.66, 1.83, 3.54], ["Al", -3.55, 1.85, 0.65], ["As", -2.07, -2.94, 2.07], ["As", -2.01, 3.17, 2.01], ["In", -3.39, -1.25, -2.27], ["In", 2.28, -1.24, 3.38]], "-1": [["Al", 0.74, -1.95, 0.88], ["As", -1.67, -0.03, -1.66], ["Al", 0.53, 1.07, -2.09], ["In", -2.25, 1.12, 0.76], ["As", 2.07, -0.49, 2.37], ["As", 2.0, 2.67, -0.82], ["As", -0.79, 2.67, 2.29], ["In", 3.37, 1.06, 0.72], ["Al", 0.62, 1.1, 3.6], ["As", 2.0, -3.26, -0.78], ["As", 1.93, -0.44, -3.47], ["As", -0.82, -3.26, 2.24], ["Al", -2.51, -2.07, -2.4], ["Al", 0.6, 3.98, 0.72], ["As", -3.78, -0.43, 2.16], ["Al", 3.47, -1.79, -2.11]]}}}, "notes": {"on all the methods": ["Charges from +3 to −3 were calculated, in a supercell of 48 atoms whose images lie 10.0 Å apart. There, at one mean-value k-point, away from Γ, VASP relaxed 140 defect structures with PBEsol, and then, with r²SCAN, the best at each charge that the defect held. A relaxation stops, often at its first step in the second functional, once it is predicted to gain under 4 meV more in the first or 8 meV in the second (16 after its first step), and that gain is counted. One that runs out of steps may have up to 50 meV left. The size correction (after Kumagai and Oba) uses a static permittivity of 11.2. Of the structures in PBEsol, 72 began from random places, at charges of +1, 0 and −1. An earlier best structure at each such charge was also relaxed further in PBEsol, towards a tolerance of 0.2 meV. Where PBEsol left other forms near the best there, the lowest few were relaxed in r²SCAN too. Last, eleven in PBEsol began from the best structure of a nearby charge. That stage, with its finds carried to nearby charges, lowered the first supercell's own state by 0.07 eV at 0 and 0.10 eV at −1. Since the first supercell's size can decide between close structures, one more of them, at a charge of −1, was relaxed in r²SCAN in a larger one too. No clearly lower state came of that. After all that, two more structures were supplied, since other runs of ours suggested a lower state or a further stable charge. At +3 and +2 there were two that we had reached by relaxations, at this charge or others, from a starting structure with the guest in a host atom's place and that atom beside it. Each was relaxed in r²SCAN in the first supercell and, if it was sound there, in the larger one, which decides. That lowered r²SCAN's own state by 0.28 eV at +3 and 0.44 eV at +2. Each form that we had reached so was also tried in PBEsol at any nearby charge where it seemed promising, and only the best were supplied.", "But for what was supplied, only its likeliest places and some random ones were calculated, so a lower one may have been missed.", "A guest that takes a host atom's site, and leaves that atom between the others, can count as this defect too, but the search often misses such forms. The values aren't compared with those of the two as separate defects, which may cost less.", "Only the nearest neighbours are listed, so longer bonds may be left out.", "Every value leaves out spin–orbit coupling, which in r²SCAN narrows the host's gap by 0.10 eV (5%).", "The host was relaxed with its symmetry kept. On a coarser k-mesh that both codes took, VASP's gap with the supercell's PAW files differs from our DFT code's in HSE06 by +0.001 eV (+0.0%), and in DD-RSH-CAM by +0.015 eV (+0.7%).", "DD-RSH-CAM's share of exact exchange comes from the electronic permittivity in r²SCAN, and wasn't made self-consistent. Fitted to the screening in the random-phase approximation on r²SCAN's bands, its inverse range is 1.19 Å⁻¹.", "The search can still miss a lower structure. In 91 settled defects of a random sample, twelve further random starting structures at each charge that they held lowered the least energy at some Fermi level by over 0.1 eV in 11, in r²SCAN's first supercell. The median of those falls was 0.4 eV (17% of the gap), and the largest 1.9 eV. Counting unstable charges too, 27 of 424 states fell by over 0.1 eV. This record's search had one more round than was tested there, and how often that still misses a structure wasn't measured.", "At a charge of 0 and −1, the search's last stage replaced its earlier state, for a gain of under 0.5 eV. That earlier state could still be the lower in a larger supercell or a hybrid.", "To scale any error here, 0.1 eV is 4.6% of this crystal's gap in HSE06. The tests and other runs of ours that the methods' notes cite mostly used earlier builds of the programs."], "on r²SCAN": ["Aligned by the mean electrostatic potential, HSE06's valence-band top lies 0.21 eV below r²SCAN's, and its conduction-band bottom 0.07 eV above r²SCAN's, whose gap is 1.87 eV with the supercell's settings. Unless it is said below, a deep level stays put while those edges move, so its depth changes by that edge's shift.", "With r²SCAN, VASP also relaxed the states that are stable or nearly so in a larger supercell, of 96 atoms whose images lie 14.2 Å apart, and corrected them likewise. That changed their energies by +0.21 eV at +3, +0.17 eV at +2, +0.03 eV at +1, +0.14 eV at 0 and +0.17 eV at −1. The results include those changes, while the structures and the relaxation that follows a capture are the first cell's. Any other charge takes the change of the nearest one that was repeated. Counting from the valence-band top, the first cell alone gave (+1/−1) at 1.14 eV.", "The level (+1/−1) takes more than one electron at once, but there the charge 0 lies 0.04 eV higher, so near that a negative U isn't shown.", "At a charge of −1, it has 2 Al at 2.26 to 2.41 Å, 1 As at 2.36 Å and 1 In at 2.63 Å, and one As atom has moved 1.3 Å away from it. At a charge of +1, it has 1 Al at 2.25 Å and 2 As at 2.33 Å, and one Al atom has moved 0.9 Å away from it.", "At a charge of +3 it or the atoms near it can rearrange, but the best such structure that was found misses being stable by 0.23 eV where it comes nearest: it has 3 Al at 2.42 Å and 1 In at 2.55 Å, and one As atom has moved 3.1 Å away from it, and two As have formed a bond of 2.67 Å.", "These energies put the crystal 11 meV per atom above its competing phases of other formulas, which is within the functional's error, so it is taken as level with them, which narrows the chemical potentials' range or fixes them. From its element at 0 K, whatever else that would form, it costs 0.24 eV less.", "At a charge of −1 the defect can capture a hole from the valence-band top, which frees 1.18 eV. The atoms then move, by 1.7 amu^½ Å in mass-weighted distance, and give 0.20 eV to phonons, so the emission peaks at 0.98 eV. Of that relaxation, 0.04 eV is the correction for the cell's size, mostly for the ions' polarisation beyond it. The motion and its forces are only those within the cell. By the forces that set off that motion, the phonons' mean energy is 34 meV, and so the Huang–Rhys factor is 5.9. That makes the band 0.19 eV wide at half its height in the cold, and 0.25 eV at 300 K. The two states' parabolas cross 1.2 eV up, which is the classical barrier to capture without light. Any error in HSE06's gap passes into these energies. This capture is at the level (0/−1), 1.18 eV above the valence-band top and 0.97 eV below the conduction-band bottom. That isn't among the levels above, since the state at a charge of 0 misses being stable by 0.04 eV where it comes nearest. In that state, with one unpaired electron and 66% of the atoms' spin on one As and one P, it has 1 As at 2.27 Å, 2 Al at 2.30 to 2.45 Å and 1 In at 2.68 Å, and one As atom has moved 1.3 Å away from it. Stiff modes rule the phonons' mean energy, so the Huang–Rhys factor is a lower bound. In our tests of an earlier version of this method in GaN, emission peaks were 0.15 to 0.9 eV too low, or 4 to 26% of its gap.", "With the Fermi level at the valence-band top, the formation energy is 8.21 eV at a charge of −2 and 10.38 eV at −3. By these runs those charges are never stable, and in a larger cell the defect may not keep them.", "The chemical potentials rest on energies at 0 K in r²SCAN, by our DFT code, of the elements, the host and any competing phases, each relaxed within its symmetry and searched for lower magnetic states in small cells. Those phases were picked from lists of known and predicted crystals by earlier calculations and learned potentials' estimates, so one may have been missed. Unmeasured cells that seem to be only the host with a little of the guest weren't counted."], "on HSE06": ["Our DFT code then relaxed the perfect cell and nine of the defect's structures in HSE06, on the same lattice. The perfect cell's atoms moved by up to 0.01 Å, which gained 0.00 eV, and the defect's structures were given the same moves beforehand. The valence-band top and the gap of 2.15 eV are HSE06's by our DFT code for the crystal's own cell, whose atoms were relaxed likewise, but on a k-mesh and with its symmetry kept. That hardly changed the gap.", "At each structure's end our DFT code searched for a lower electronic state, with the net spin free. The atoms were held in that search, so it can miss a state that is lower only once they have moved. For the states that count it found none more than 0.03 eV lower.", "Last, this hybrid relaxed the defect straight from each supplied structure. At +3 and +2 that gave the state that counts, whose gain on relaxing is from there.", "With r²SCAN, VASP also relaxed the states that are stable or nearly so in a larger supercell, of 96 atoms whose images lie 14.2 Å apart, and corrected them likewise. That changed their energies by +0.21 eV at +3, +0.17 eV at +2, +0.03 eV at +1, +0.14 eV at 0 and +0.17 eV at −1. HSE06 wasn't run in that cell, and its energies at those charges are given the same changes. Any other charge takes the change of the nearest one that was repeated.", "As the Fermi level rises through the gap, the defect's charge goes from +1 to −1. (+1/−1) lies 1.24 eV above the valence-band top and 0.91 eV below the conduction-band bottom. It takes more than one electron at once (negative U), and there the charge 0 lies 0.10 eV higher.", "Counting from the valence-band top, the study from r²SCAN's energies, in the same gap, has (+1/−1) at 1.22 eV.", "At a charge of −1, it has 2 Al at 2.27 to 2.41 Å, 1 As at 2.35 Å and 1 In at 2.63 Å, and one As atom has moved 1.3 Å away from it. At a charge of +1, it has 1 Al at 2.25 Å and 2 As at 2.32 Å, and one Al atom has moved 0.9 Å away from it.", "At a charge of +3 it can rearrange, but the best such structure that was found misses being stable by 0.31 eV where it comes nearest: it has 3 Al at 2.42 Å and 1 In at 2.55 Å, and one As atom has moved 3.1 Å away from it, and two As have formed a bond of 2.65 Å.", "The defect's own relaxation in HSE06 gained 0.02 eV at +3, 0.01 eV at +2, 0.01 eV at +1, 0.01 eV at 0, 0.01 eV at −1, 0.01 eV at −2 and 0.01 eV at −3.", "The following capture's numbers are only for information, and aren't settled, since one of its two states isn't counted as stable. At a charge of −1 the defect can capture a hole from the valence-band top, which frees 1.14 eV. The atoms then move, by 1.9 amu^½ Å in mass-weighted distance, and give 0.21 eV to phonons, so the emission peaks at 0.93 eV. Of that relaxation, 0.04 eV is the correction for the cell's size, mostly for the ions' polarisation beyond it. The motion and its forces are only those within the cell. By the forces that set off that motion, the phonons' mean energy is 34 meV, and so the Huang–Rhys factor is 6.3. That makes the band 0.20 eV wide at half its height in the cold, and 0.26 eV at 300 K. The two states' parabolas cross 1.0 eV up, which is the classical barrier to capture without light. Any error in HSE06's gap passes into these energies. This capture is at the level (0/−1), 1.14 eV above the valence-band top and 1.01 eV below the conduction-band bottom. That isn't among the levels above, since the state at a charge of 0 misses being stable by 0.10 eV where it comes nearest. In that state, with one unpaired electron and 56% of the atoms' spin on one As and one P, it has 1 As at 2.25 Å, 2 Al at 2.31 to 2.46 Å and 1 In at 2.68 Å, and one As atom has moved 1.3 Å away from it."], "on DD-RSH-CAM": ["Our DFT code then relaxed the perfect cell and nine of the defect's structures in DD-RSH-CAM, on the same lattice. The perfect cell's atoms hardly moved. The valence-band top and the gap of 2.26 eV are DD-RSH-CAM's by our DFT code for the crystal's own cell, whose atoms were relaxed likewise, but on a k-mesh and with its symmetry kept. That hardly changed the gap. DD-RSH-CAM's share of exact exchange falls from 100% at short range to 11% at long range, which is the inverse of the crystal's electronic permittivity, and is half way between at 0.4 Å.", "At each structure's end our DFT code searched for a lower electronic state, with the net spin free. The atoms were held in that search, so it can miss a state that is lower only once they have moved. For the states that count it found none more than 0.03 eV lower.", "Last, this hybrid relaxed the defect straight from each supplied structure. At +3 and +2 that gave the state that counts, whose gain on relaxing is from there.", "With r²SCAN, VASP also relaxed the states that are stable or nearly so in a larger supercell, of 96 atoms whose images lie 14.2 Å apart, and corrected them likewise. That changed their energies by +0.21 eV at +3, +0.17 eV at +2, +0.03 eV at +1, +0.14 eV at 0 and +0.17 eV at −1. DD-RSH-CAM wasn't run in that cell, and its energies at those charges are given the same changes. Any other charge takes the change of the nearest one that was repeated.", "As the Fermi level rises through the gap, the defect's charge goes from +1 to −1. (+1/−1) lies 1.30 eV above the valence-band top and 0.95 eV below the conduction-band bottom. It takes more than one electron at once (negative U), and there the charge 0 lies 0.11 eV higher.", "Counting from the valence-band top, the study from r²SCAN's energies, in HSE06's gap of 2.2 eV, has (+1/−1) at 1.22 eV. That puts (+1/−1) 0.93 eV below HSE06's conduction-band bottom.", "At a charge of −1, it has 2 Al at 2.27 to 2.41 Å, 1 As at 2.35 Å and 1 In at 2.63 Å, and one As atom has moved 1.3 Å away from it. At a charge of +1, it has 1 Al at 2.25 Å and 2 As at 2.32 Å, and one Al atom has moved 0.9 Å away from it.", "At a charge of +3 it can rearrange, but the best such structure that was found misses being stable by 0.14 eV where it comes nearest: it has 3 Al at 2.41 Å and 1 In at 2.55 Å, and one As atom has moved 3.1 Å away from it, and two As have formed a bond of 2.65 Å.", "The defect's own relaxation in DD-RSH-CAM gained 0.02 eV at +3, 0.01 eV at +2, 0.01 eV at +1, 0.00 eV at 0, 0.01 eV at −1, 0.01 eV at −2 and 0.01 eV at −3.", "The following capture's numbers are only for information, and aren't settled, since one of its two states isn't counted as stable. At a charge of −1 the defect can capture a hole from the valence-band top, which frees 1.20 eV. The atoms then move, by 1.9 amu^½ Å in mass-weighted distance, and give 0.20 eV to phonons, so the emission peaks at 0.99 eV. Of that relaxation, 0.04 eV is the correction for the cell's size, mostly for the ions' polarisation beyond it. The motion and its forces are only those within the cell. By the forces that set off that motion, the phonons' mean energy is 33 meV, and so the Huang–Rhys factor is 6.1. That makes the band 0.19 eV wide at half its height in the cold, and 0.26 eV at 300 K. The two states' parabolas cross 1.2 eV up, which is the classical barrier to capture without light. Any error in DD-RSH-CAM's gap passes into these energies. This capture is at the level (0/−1), 1.20 eV above the valence-band top and 1.06 eV below the conduction-band bottom. That isn't among the levels above, since the state at a charge of 0 misses being stable by 0.11 eV where it comes nearest. In that state, with one unpaired electron and 56% of the atoms' spin on one As and one P, it has 1 As at 2.26 Å, 2 Al at 2.31 to 2.46 Å and 1 In at 2.68 Å, and one As atom has moved 1.3 Å away from it."]}, "run_times": ["HSE06 single point, with a search for lower states, in our DFT code, 2 runs (48 to 49 atoms): 124 to 447 s each on 8 vCPUs (AMD EPYC, Intel Xeon).", "HSE06 relaxation, with a search for lower states, in our DFT code, 8 runs (48 to 49 atoms): 80 to 834 s each on 8 vCPUs (AMD EPYC, Intel Xeon).", "HSE06 band edges of the host in our DFT code, 2 runs (8 atoms): 7 to 12 s each on 16 vCPUs (AMD EPYC).", "HSE06 relaxation of the host's own cell in our DFT code (8 atoms): 13 s on 8 vCPUs (AMD EPYC).", "DD-RSH-CAM single point, with a search for lower states, in our DFT code, 2 runs (48 to 49 atoms): 121 to 189 s each on 8 vCPUs (AMD EPYC, Intel Xeon).", "DD-RSH-CAM relaxation, with a search for lower states, in our DFT code, 8 runs (48 to 49 atoms): 56 to 1,069 s each on 8 vCPUs (AMD EPYC, Intel Xeon).", "DD-RSH-CAM band edges of the host in our DFT code, 2 runs (8 atoms): 8 to 15 s each on 16 vCPUs (AMD EPYC).", "DD-RSH-CAM relaxation of the host's own cell in our DFT code (8 atoms): 19 s on 8 vCPUs (AMD EPYC).", "HSE06 relaxation, with a search for lower states, in our DFT code, 2 runs (49 atoms): 13 to 15 s each on one H100.", "DD-RSH-CAM relaxation, with a search for lower states, in our DFT code, 2 runs (49 atoms): 17 to 21 s each on one H100.", "HSE06 single point of a reference in our DFT code (4 atoms): 9 s on 8 vCPUs (AMD EPYC).", "r²SCAN single point, with a search for lower states, in our DFT code, 3 runs (48 to 49 atoms): 37 to 68 s each on 8 vCPUs (AMD EPYC, Intel Xeon).", "r²SCAN single point of a reference in our DFT code (4 atoms): 3 s on 8 vCPUs (AMD EPYC).", "G₀W₀ of the host in our DFT code (8 atoms): 47 s on 16 vCPUs (Intel Xeon).", "G₀W₀ of a doped supercell in our DFT code, 2 runs (49 atoms): 82 to 83 s each on 16 vCPUs (Intel Xeon)."]}